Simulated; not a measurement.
{"formula": "Sm3TaO7", "space_group": "C222_1", "property": "relaxed structure and formation energy", "method": {"name": "r²SCAN", "program": "our DFT code", "known_error": "On compounds of trivalent lanthanides with 4f in the core in our tests, it missed measured volumes by 1.5% and five formation enthalpies by 0.1 eV per atom on average. Its competing phases and elements may have used one too. Put on one zero, their energies agreed within 0.13 meV per atom in nine of ten, but about one magnetic run in fifty ended in another state."}, "notes": ["The values with spin–orbit coupling rest on a further run, with no atom moved. All the others leave it out. In our tests on six compounds, our DFT code and VASP differed by 0.01 eV per atom on average in the coupling's effect on the formation energy.", "The hull is built from a list of measured and predicted phases of these elements, in the same method. Most of those were relaxed by a learned potential and then loosely by DFT, which in a few left the potential's cell as it was.", "A label such as Sm1 counts that element's sites, in the structure's order.", "The formation energy is relative to rhombohedral Sm, bcc Ta and O₂ molecules.", "Sm is calculated as trivalent, with its 4f electrons held in the core, so their moment and levels are left out. Its PAW file is pslibrary's, regenerated with an added f projector that was set by agreement with VASP.", "Holding 4f in the core leaves false steps in formation energy from one lanthanide to the next. In our tests against measurement, and relative to La₂O₃, the sesquioxides in plain r²SCAN are bound too weakly by 0.4 eV for each Pr, 0.25 for Nd and 0.1 for Sm, and too strongly by up to 0.1 for Tb to Er and 0.2 for Tm. Gd's and Lu's, with 4f in the valence, are 0.15 and 0.2 too weak on that scale. The steps are smaller in alloys. The energy above the hull mostly cancels these steps. A frozen 4f shell overstates the lanthanides' contraction. In our r²SCAN tests against measured cells, insulators' volumes were typically 2% too large with Pr or Nd and 1 to 2% too small with Dy to Tm, against 0.5% too large with Y, La or Lu. Sm's empty 4f level may really lie below the conduction band, and narrow the gap.", "The gap in r²SCAN is usually too narrow, unless a real 4f level lies inside it.", "With spin–orbit coupling a gap in r²SCAN is usually too narrow, so it needn't be nearer the real one than the gap without.", "Its values with spin–orbit coupling are our DFT code's without it, plus the changes that VASP finds in r²SCAN, since our DFT code can't add it with our PAW files that hold 4f electrons in the core."], "structure": {"cell": {"a": 7.666, "b": 10.71, "c": 7.57}, "sites": [["Sm", "4a", 0.0338, 0, 0], ["Sm", "8c", 0.2325, 0.2687, 0.7588], ["Ta", "4a", 0.5016, 0, 0], ["O", "4b", 0, 0.1294, 0.25], ["O", "4b", 0, 0.5619, 0.25], ["O", "4b", 0, 0.8624, 0.25], ["O", "8c", 0.1758, 0.3733, 0.0412], ["O", "8c", 0.2013, 0.3787, 0.477]], "relaxed_in": "r²SCAN", "before_relaxation": {"source": "a measured one from the Crystallography Open Database", "space_group": "C222_1", "cell": {"a": 7.62, "b": 10.782, "c": 7.656}, "sites": [["Sm", "4a", 0.0026, 0, 0], ["Sm", "8c", 0.2349, 0.2662, 0.747], ["Ta", "4a", 0.4992, 0, 0], ["O", "4b", 0, 0.145, 0.25], ["O", "4b", 0, 0.571, 0.25], ["O", "4b", 0, 0.845, 0.25], ["O", "8c", 0.185, 0.373, 0.042], ["O", "8c", 0.21, 0.39, 0.474]]}}, "values": {"formation_energy_eV_per_atom": -3.651, "energy_above_hull_meV_per_atom": 0, "band_gap_eV": 4.05, "gap_is_direct": false, "least_direct_gap_eV": 4.3, "density_g_per_cm3": 7.95, "volume_Å3_per_atom": 14.13, "magnetic_order_without_4f_moments": "none", "formation_energy_with_spin_orbit_eV_per_atom": -3.636, "band_gap_with_spin_orbit_eV": 3.95, "least_direct_gap_with_spin_orbit_eV": 4.18, "dimensions_of_bonding": 3, "is_polar": false, "nearest_neighbours_Å": {"Ta–O": 1.93, "Sm–O": 2.27}, "neighbours": {"Sm1": "8 O (6 at 2.36 to 2.42 and 2 at 3.08 Å) [distorted SmO₈ cube]", "Sm2": "7 O at 2.27 to 2.54 Å", "Ta": "6 O (2 at 1.93, 2 at 2.01 and 2 at 2.03 Å) [TaO₆ octahedron, angles 80 to 97°]", "O1 and O3": "4 Sm at 2.27 to 2.41 Å", "O2": "2 Ta at 2.01 Å (141° apart) and 2 Sm at 2.54 Å", "O4": "1 Ta at 1.93 Å and 3 Sm (1 at 2.35, 1 at 2.45 and 1 at 3.08 Å)", "O5": "1 Ta at 2.03 Å and 3 Sm (1 at 2.34, 1 at 2.42 and 1 at 2.45 Å)"}, "shortest_distances_of_other_pairs_Å": {"Sm–Ta": 3.55, "Sm–Sm": 3.57, "Ta–Ta": 3.79}, "lowest_mixture_of_other_formulas": [{"formula": "SmTaO4", "space_group": "P2/c", "share_of_atoms": 0.545, "formation_energy_eV_per_atom": -3.535, "structure_is_from": "the Materials Project"}, {"formula": "Sm2O3", "space_group": "Ia-3", "share_of_atoms": 0.455, "formation_energy_eV_per_atom": -3.729, "structure_is_from": "the Materials Project"}], "energy_above_that_mixture_meV_per_atom": -28}, "measured": ["Measured at 1073 K: a = 7.620 Å, b = 10.782 Å and c = 7.656 Å (Hinatsu and Doi, Journal of the Ceramic Society of Japan 126, 743, 2018; COD 1549991). That crystal was hot, and may have another form when cold. The relaxed one has no thermal expansion. The relaxed volume is 1.2% smaller. In the measured cell, the relaxed fractional coordinates put every atom within 0.24 Å of its measured place."], "notes_on_the_results": {"notes": ["DFT reaches this structure both by itself and after a learned potential has taken the relaxation's first steps. No distortion of lower symmetry was looked for, except any that an order of spins or orbitals brings, so the crystal may be unstable against one.", "Through its 8 O, Sm1 shares edges with 10 Sm and 2 Ta. Through its 7 O, Sm2 shares edges with 7 Sm and 2 Ta, and corners with 1 Sm and 2 Ta. Through its 6 O, Ta shares edges with 6 Sm, and corners with 4 Sm and 2 Ta (Ta–O–Ta 141°).", "Another structure of this formula, one from the Materials Project in space group Pnma, lies 2 meV per atom above the crystal, which counts as a tie, and has nearly the same volume.", "The relaxed crystal is itself among the listed phases, one from the Materials Project, and the Materials Project or the COD lists a sample in its space group.", "No moments survive from a start with parallel spins.", "The band gap is indirect, from the zone-boundary point k = (0, 1, 0) to Γ. The least direct gap lies at a point near k = (0.08, 0, 0). Here k is in the reciprocal axes of the conventional cell.", "In VASP's r²SCAN, the gap with spin–orbit coupling is 3.94 eV, against 4.05 eV without it. Its band edges weren't searched for again with spin–orbit coupling, so its gap with that may be too wide."]}, "run_times": {"relaxation_and_ground_state": ["The learned potential PET-OMat, first guess at the structure, which DFT may not use (22 atoms): 12 s on 4 vCPUs (AMD EPYC).", "Our DFT code, r²SCAN single point, 3 runs (22 atoms): from 20 s (36 k-points, spin-polarised) to 35 s (128 k-points) on 4 vCPUs (AMD EPYC), summing to 75 s.", "Our DFT code, r²SCAN relaxation (22 atoms, 36 k-points, 6 steps): 13 s on 16 vCPUs (AMD EPYC).", "Our DFT code, r²SCAN relaxation (22 atoms, 3×3×3 k-mesh, 6 steps): 27 s on 4 vCPUs (AMD EPYC).", "Our DFT code, r²SCAN single point with band energies (22 atoms, 36 k-points, bands at 53 k-points): 16 s on 16 vCPUs (AMD EPYC).", "Our DFT code, r²SCAN single point with band energies, 2 runs (22 atoms, 36 k-points): 19 s (bands at 7 k-points) and 27 s (bands at 18 k-points) on 4 vCPUs (AMD EPYC)."]}}